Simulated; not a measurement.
{"formula": "Y6N5", "space_group": "C2/m", "property": "shifts of the vibrations at Γ with pressure", "method": {"name": "harmonic modes at Γ, from force constants by perturbation theory in r²SCAN, in cells with 2% less and more volume, with the shape and atoms relaxed", "program": "The DFT code, with our own scripts for the modes and their slopes", "known_error": "In our only test on a metal, Sb, the slope was nearly twice the measured one, while in 14 insulators without moments, half of 62 measured slopes, all under 10 cm⁻¹ per GPa, were met within 0.4."}, "notes": ["A Grüneisen parameter is −d ln ν/d ln V, and a slope is that times the frequency over the bulk modulus, both at zero pressure and 0 K.", "In our tests, two codes' Grüneisen parameters differed by up to 0.15 for lines above 170 cm⁻¹, and mostly by up to 0.4 for those from 90 to 150, and none under 90 was compared. For a line near 90 cm⁻¹ that pressure softens fast, they were −5.9 and −4.4.", "In our tests on 20 non-magnetic metals in r²SCAN, 1.5 times the k-points along each axis changed the highest line's Grüneisen parameter by 3% or less in 18, and by 10 and 14% in the other two.", "The cell's angles change too, so the axes' changes needn't add up to the volume's.", "The k-points can move a metal's low modes far: in our tests a denser mesh raised one by half in one metal, and made a large imaginary one real in another."], "caution": "Some of these results are doubtful; see the notes after them.", "values": {"highest_mode_slope_cm-1_per_GPa": 4.2, "highest_mode_gruneisen_parameter": 1.14, "least_gruneisen_parameter_of_modes_from_50_cm-1": 1.06, "modes": [{"frequency_cm-1": 139, "symmetry": "Bg", "allowed_in": "Raman", "gruneisen_parameter": 1.9, "slope_cm-1_per_GPa": 1.9, "kinetic_energy_and_motion": "Y 100%"}, {"frequency_cm-1": 140, "symmetry": "Ag", "allowed_in": "Raman", "gruneisen_parameter": 2.0, "slope_cm-1_per_GPa": 2.0, "kinetic_energy_and_motion": "Y 100%"}, {"frequency_cm-1": 146, "symmetry": "Bu", "allowed_in": "infrared", "gruneisen_parameter": 2.4, "slope_cm-1_per_GPa": 2.5, "kinetic_energy_and_motion": "Y 99%"}, {"frequency_cm-1": 162, "symmetry": "Au", "allowed_in": "infrared", "gruneisen_parameter": 1.9, "slope_cm-1_per_GPa": 2.2, "kinetic_energy_and_motion": "Y 100%"}, {"frequency_cm-1": 168, "symmetry": "Bg", "allowed_in": "Raman", "gruneisen_parameter": 1.2, "slope_cm-1_per_GPa": 1.5, "kinetic_energy_and_motion": "Y 100%"}, {"frequency_cm-1": 171, "symmetry": "Ag", "allowed_in": "Raman", "gruneisen_parameter": 1.45, "slope_cm-1_per_GPa": 1.8, "kinetic_energy_and_motion": "Y 100%"}, {"frequency_cm-1": 185, "symmetry": "Bu", "allowed_in": "infrared", "gruneisen_parameter": 1.8, "slope_cm-1_per_GPa": 2.4, "kinetic_energy_and_motion": "Y 99%"}, {"frequency_cm-1": 195, "symmetry": "Bg", "allowed_in": "Raman", "gruneisen_parameter": 1.74, "slope_cm-1_per_GPa": 2.5, "kinetic_energy_and_motion": "Y 99%"}, {"frequency_cm-1": 201, "symmetry": "Bu", "allowed_in": "infrared", "gruneisen_parameter": 1.61, "slope_cm-1_per_GPa": 2.4, "kinetic_energy_and_motion": "Y 99%"}, {"frequency_cm-1": 210, "symmetry": "Ag", "allowed_in": "Raman", "gruneisen_parameter": 1.39, "slope_cm-1_per_GPa": 2.1, "kinetic_energy_and_motion": "Y 100%"}, {"frequency_cm-1": 216, "symmetry": "Bg", "allowed_in": "Raman", "gruneisen_parameter": 1.79, "slope_cm-1_per_GPa": 2.8, "kinetic_energy_and_motion": "Y 99%"}, {"frequency_cm-1": 237, "symmetry": "Ag", "allowed_in": "Raman", "gruneisen_parameter": 1.26, "slope_cm-1_per_GPa": 2.2, "kinetic_energy_and_motion": "Y 100%"}, {"frequency_cm-1": 239, "symmetry": "Au", "allowed_in": "infrared", "gruneisen_parameter": 1.22, "slope_cm-1_per_GPa": 2.1, "kinetic_energy_and_motion": "Y 100%"}, {"frequency_cm-1": 248, "symmetry": "Au", "allowed_in": "infrared", "gruneisen_parameter": 1.23, "slope_cm-1_per_GPa": 2.2, "kinetic_energy_and_motion": "Y 99%"}, {"frequency_cm-1": 284, "symmetry": "Ag", "allowed_in": "Raman", "gruneisen_parameter": 1.06, "slope_cm-1_per_GPa": 2.2, "kinetic_energy_and_motion": "Y 100%"}, {"frequency_cm-1": 304, "symmetry": "Bu", "allowed_in": "infrared", "gruneisen_parameter": 2.19, "slope_cm-1_per_GPa": 4.8, "kinetic_energy_and_motion": "N 89%; stretches Y–N"}, {"frequency_cm-1": 311, "symmetry": "Au", "allowed_in": "infrared", "gruneisen_parameter": 2.08, "slope_cm-1_per_GPa": 4.7, "kinetic_energy_and_motion": "N 88%; stretches Y–N"}, {"frequency_cm-1": 319, "symmetry": "Bu", "allowed_in": "infrared", "gruneisen_parameter": 1.93, "slope_cm-1_per_GPa": 4.5, "kinetic_energy_and_motion": "N 89%; stretches Y–N"}, {"frequency_cm-1": 362, "symmetry": "Bu", "allowed_in": "infrared", "gruneisen_parameter": 1.59, "slope_cm-1_per_GPa": 4.2, "kinetic_energy_and_motion": "N 98%; stretches Y–N"}, {"frequency_cm-1": 369, "symmetry": "Bg", "allowed_in": "Raman", "gruneisen_parameter": 1.48, "slope_cm-1_per_GPa": 4.0, "kinetic_energy_and_motion": "N 98%; stretches Y–N"}, {"frequency_cm-1": 383, "symmetry": "Ag", "allowed_in": "Raman", "gruneisen_parameter": 1.34, "slope_cm-1_per_GPa": 3.7, "kinetic_energy_and_motion": "N 99%; stretches Y–N"}, {"frequency_cm-1": 385, "symmetry": "Au", "allowed_in": "infrared", "gruneisen_parameter": 1.59, "slope_cm-1_per_GPa": 4.4, "kinetic_energy_and_motion": "N 99%; stretches Y–N"}, {"frequency_cm-1": 388, "symmetry": "Bg", "allowed_in": "Raman", "gruneisen_parameter": 1.46, "slope_cm-1_per_GPa": 4.1, "kinetic_energy_and_motion": "N 100%; stretches Y–N"}, {"frequency_cm-1": 399, "symmetry": "Bg", "allowed_in": "Raman", "gruneisen_parameter": 1.35, "slope_cm-1_per_GPa": 3.9, "kinetic_energy_and_motion": "N 99%; stretches Y–N"}, {"frequency_cm-1": 405, "symmetry": "Bu", "allowed_in": "infrared", "gruneisen_parameter": 1.43, "slope_cm-1_per_GPa": 4.2, "kinetic_energy_and_motion": "N 99%; stretches Y–N"}, {"frequency_cm-1": 435, "symmetry": "Au", "allowed_in": "infrared", "gruneisen_parameter": 1.34, "slope_cm-1_per_GPa": 4.2, "kinetic_energy_and_motion": "N 99%; stretches Y–N"}, {"frequency_cm-1": 451, "symmetry": "Bu", "allowed_in": "infrared", "gruneisen_parameter": 1.13, "slope_cm-1_per_GPa": 3.7, "kinetic_energy_and_motion": "N 99%; stretches Y–N"}, {"frequency_cm-1": 470, "symmetry": "Bg", "allowed_in": "Raman", "gruneisen_parameter": 1.24, "slope_cm-1_per_GPa": 4.2, "kinetic_energy_and_motion": "N 100%; stretches Y–N"}, {"frequency_cm-1": 472, "symmetry": "Ag", "allowed_in": "Raman", "gruneisen_parameter": 1.23, "slope_cm-1_per_GPa": 4.2, "kinetic_energy_and_motion": "N 100%; stretches Y–N"}, {"frequency_cm-1": 511, "symmetry": "Bu", "allowed_in": "infrared", "gruneisen_parameter": 1.14, "slope_cm-1_per_GPa": 4.2, "kinetic_energy_and_motion": "N 100%; stretches Y–N"}], "bulk_modulus_GPa": 138, "percent_change_of_axes_for_1_percent_of_volume": {"a": 0.34, "b": 0.34, "c": 0.33}}, "structure": {"cell": {"a": 6.032, "b": 10.429, "c": 6.03, "beta": 109.64}, "sites": [["Y", "4i", 0.2391, 0, 0.7615], ["Y", "8j", 0.2416, 0.1738, 0.2466], ["N", "2a", 0, 0, 0], ["N", "4g", 0, 0.3318, 0], ["N", "4h", 0, 0.1668, 0.5]], "relaxed_in": "r²SCAN", "starting_structure": "a calculated one from the Alexandria database"}, "ground_state": {"method": "r²SCAN", "program": "dft", "energy_above_hull_meV_per_atom": 10, "magnetic_order": "none"}, "notes_on_the_results": {"notes": ["If it's really a metal, free electrons largely hide the infrared lines.", "A separate calculation of its harmonic spectrum, by frozen waves, found no imaginary mode at its own wavevectors."]}, "run_times": {"this_property": ["r²SCAN relaxation in a fixed cell, 3 runs (11 atoms, 8×8×8 k-mesh, 3 steps): 52 s to 1.9 min each on 4 vCPUs (Intel Xeon), summing to 3.7 min.", "r²SCAN relaxation in a fixed cell (11 atoms, 8×8×8 k-mesh, 3 steps): 4 s on one H100 GPU.", "r²SCAN relaxation in a fixed cell, 3 runs (11 atoms, 8×8×8 k-mesh): from 8 s to 21 s (both of those: 3 steps) on 16 vCPUs (AMD EPYC), summing to 40 s.", "r²SCAN DFPT Γ-point phonons with their ground state (11 atoms, 8×8×8 k-mesh): 2.6 min on one H100 GPU.", "r²SCAN DFPT Γ-point phonons with their ground state, 2 runs (11 atoms, 8×8×8 k-mesh): 11 to 23 min each on 16 vCPUs.", "Together these used 9.5 vCPU-hours and 2.6 min of an H100."]}}